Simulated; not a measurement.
{"subject": "Segregation of N as an interstitial to the (011) twin boundary of NiSi (MnP type)", "series": ["Guests as interstitials at the (011) twin boundary of NiSi (MnP type), in which the guest changes", "N as an interstitial at the grain boundaries of NiSi (MnP type), in which the boundary changes"], "method": "Plane-wave PAW r²SCAN, at a cutoff of 510 eV, with no spin–orbit coupling, zero-point energy or entropy. The periodic cell has 160 sites and one guest for every 0.66 nm² of the boundary, 8.3 Å from its images. Its size is fixed, and its second boundary, whose atoms are held, is 14.4 Å away. The learned potential PET-MAD proposed forms at the boundary from 149 starts. r²SCAN relaxed 23 of those forms, mostly the likeliest to be lowest. The perfect crystal, in a cell of 96 sites, was searched likewise. One of the forms at the boundary came instead from our search for this guest's hops. Throughout, the perfect crystal included, the guest is an added atom. It may prefer another sort of site, which isn't compared here. A guest beside a vacancy wasn't tried, and a large one may lie lower there. Relaxations ran to 0.015 eV/Å, looser than the program's default, on 6 k-points with a Gaussian smearing of 0.25 eV. Each energy is a single point on 31 k-points, at a smearing of 0.15 eV, with a search for lower electronic states, extrapolated to no smearing. In those the program solves a few k-points and interpolates to the rest, which isn't its default, and the search's trials take a coarser mesh. The other cells' meshes are about as dense. The other methods are such single points on r²SCAN's lowest structures, scaled to their own volume of NiSi: PBEsol (480 eV, lengths × 0.9978) and RPBE (480 eV, lengths × 1.0162). Neighbours are an element's atoms up to 1.25 times as far as its nearest. A segregation energy is a form's energy less that of the guest's lowest form in the perfect crystal, so a negative one means that the boundary binds it. Whether the guest would dissolve or precipitate isn't tested.", "known_errors": "In our tests on 6 cases in conducting compounds, twice the area moved the lowest segregation energy by 0.03 eV on average (3% of the mean size, and at most 0.05 eV), and the change in the work of separation by 0.02 eV on average (2% of the mean size, and at most 0.03 eV). Harder searches on other potentials found a form over 0.05 eV lower, in the bulk or at the boundary, in 1 of 20 random cases, and on the faces in 1 of 20. The wider cells were of NiAl, RuAl and TiN, the searches were in those, ZrN and TaN, and neither had a silicide or an antisite. An added guest in a conducting compound has many forms. ", "lab_check": "Too few measurements could be compared to pass or fail our segregation energies in conducting compounds. Against the only one, a loosely measured free energy in NiAl, r²SCAN bound the guest too strongly, by 438% of the measured size.", "clean_boundary": {"method": "r²SCAN", "crystal": "MnP type", "disorientation_deg": 62.13, "energy_J_m2": 0.279, "excess_volume_A": 0.04, "work_of_separation_J_m2": 3.16, "roomiest_hole_radius_A": 1.95, "roomiest_hole_radius_in_the_bulk_A": 1.93, "repeat_in_coincidence_cells": 1, "found_by": "A search of 854 trials on interatomic potentials, ranked by the learned PET-MAD, varied the grains' slide, the boundary's number of atoms and its repeat, at the crystal's composition. r²SCAN relaxed the lowest candidates, and this is the lowest of those that ended soundly, or the simplest that ties with it."}, "in_the_perfect_crystal": [{"form": "interstitial", "r²SCAN": {"nearest_site_of_the_clean_cell_A": 1.48, "guest_to_neighbours_A": {"Si": [1.71, 1.82], "Ni": [1.93, 1.99, 1.99]}, "guest_Voronoi_volume_A3": 8.4, "largest_move_of_the_host_A": 0.29, "guest_Bader_charge_e": -2.02}}, {"form": "near a site of Ni, whose atom it has pushed into a hole", "r²SCAN": {"site_without_the_guest": {"neighbours": "6 Si at a mean 2.34 Å and 4 Ni at a mean 2.67 Å", "Voronoi_volume_A3": 11.5}, "guest_to_the_pushed_atom_A": 2.91, "guest_off_that_site_A": 1.06, "guest_to_neighbours_A": {"Si": [1.8, 1.82, 1.82], "Ni": [1.92]}, "guest_Voronoi_volume_A3": 9.9, "largest_move_of_the_host_but_for_the_pushed_atom_A": 0.49, "guest_Bader_charge_e": -2.26, "above_the_lowest_eV": 0.19}}], "at_the_boundary": [{"form": "near a site of Ni, whose atom it has pushed into a hole, 2.9 Å from the plane", "such_places_per_nm2": 12.05, "r²SCAN": {"site_without_the_guest": {"neighbours": "6 Si at a mean 2.33 Å and 5 Ni at a mean 2.80 Å", "Voronoi_volume_A3": 11.6}, "guest_to_the_pushed_atom_A": 2.97, "guest_off_that_site_A": 1.05, "guest_to_neighbours_A": {"Si": [1.78, 1.8, 1.81], "Ni": [1.92]}, "guest_Voronoi_volume_A3": 9.9, "largest_move_of_the_host_but_for_the_pushed_atom_A": 0.59, "guest_Bader_charge_e": -2.28, "segregation_energy_eV": -0.48}}, {"form": "interstitial, 1.2 Å from the plane", "such_places_per_nm2": 12.05, "r²SCAN": {"nearest_site_of_the_clean_cell_A": 1.52, "guest_to_neighbours_A": {"Si": [1.73, 1.92], "Ni": [1.92, 1.95, 1.99]}, "guest_Voronoi_volume_A3": 8.7, "largest_move_of_the_host_A": 0.42, "guest_Bader_charge_e": -1.94, "segregation_energy_eV": -0.25}}, {"form": "interstitial, 1.6 Å from the plane", "such_places_per_nm2": 12.05, "r²SCAN": {"nearest_site_of_the_clean_cell_A": 1.5, "guest_to_neighbours_A": {"Si": [1.73, 1.82], "Ni": [1.95, 2.05, 2.06]}, "guest_Voronoi_volume_A3": 8.9, "largest_move_of_the_host_A": 0.37, "guest_Bader_charge_e": -1.98, "segregation_energy_eV": -0.22}}, {"form": "interstitial, 3.5 Å from the plane", "such_places_per_nm2": 12.05, "r²SCAN": {"nearest_site_of_the_clean_cell_A": 1.27, "guest_to_neighbours_A": {"Si": [1.74, 1.76, 1.8], "Ni": [1.9]}, "guest_Voronoi_volume_A3": 9.0, "largest_move_of_the_host_A": 0.68, "guest_Bader_charge_e": -2.24, "segregation_energy_eV": -0.14}}, {"form": "interstitial, 2.1 Å from the plane", "such_places_per_nm2": 12.05, "r²SCAN": {"nearest_site_of_the_clean_cell_A": 1.34, "guest_to_neighbours_A": {"Si": [1.75, 1.77, 1.85], "Ni": [1.88]}, "guest_Voronoi_volume_A3": 9.1, "largest_move_of_the_host_A": 0.48, "guest_Bader_charge_e": -2.21, "segregation_energy_eV": -0.1}}, {"form": "interstitial, 3.9 Å from the plane", "such_places_per_nm2": 12.05, "r²SCAN": {"nearest_site_of_the_clean_cell_A": 1.48, "guest_to_neighbours_A": {"Si": [1.72, 1.79], "Ni": [1.93, 1.99, 2.04]}, "guest_Voronoi_volume_A3": 8.4, "largest_move_of_the_host_A": 0.41, "guest_Bader_charge_e": -2.02, "segregation_energy_eV": -0.09}}, {"form": "interstitial, 0.6 Å from the plane", "such_places_per_nm2": 12.05, "r²SCAN": {"nearest_site_of_the_clean_cell_A": 1.31, "guest_to_neighbours_A": {"Si": [1.71, 1.74], "Ni": [1.86, 1.9]}, "guest_Voronoi_volume_A3": 9.2, "largest_move_of_the_host_A": 0.79, "guest_Bader_charge_e": -2.0, "segregation_energy_eV": 0.07}}, {"form": "interstitial, 2.0 Å from the plane", "such_places_per_nm2": 12.05, "r²SCAN": {"nearest_site_of_the_clean_cell_A": 1.37, "guest_to_neighbours_A": {"Si": [1.77, 1.82, 1.86], "Ni": [1.86, 2.13]}, "guest_Voronoi_volume_A3": 8.4, "largest_move_of_the_host_A": 0.6, "guest_Bader_charge_e": -2.21, "segregation_energy_eV": 0.26}}, {"form": "interstitial, 2.3 Å from the plane", "such_places_per_nm2": 12.05, "r²SCAN": {"nearest_site_of_the_clean_cell_A": 1.35, "guest_to_neighbours_A": {"Si": [1.73, 1.73], "Ni": [1.85, 1.86]}, "guest_Voronoi_volume_A3": 8.7, "largest_move_of_the_host_A": 0.6, "guest_Bader_charge_e": -2.01, "segregation_energy_eV": 0.28}}, {"form": "interstitial, 0.6 Å from the plane", "such_places_per_nm2": 12.05, "r²SCAN": {"nearest_site_of_the_clean_cell_A": 1.38, "guest_to_neighbours_A": {"Si": [1.75, 1.76, 1.81], "Ni": [1.84]}, "guest_Voronoi_volume_A3": 8.9, "largest_move_of_the_host_A": 0.46, "guest_Bader_charge_e": -2.26, "segregation_energy_eV": 0.29}}, {"form": "interstitial, 0.5 Å from the plane", "such_places_per_nm2": 12.05, "r²SCAN": {"nearest_site_of_the_clean_cell_A": 1.34, "guest_to_neighbours_A": {"Si": [1.82, 1.84, 1.86], "Ni": [1.85, 2.08]}, "guest_Voronoi_volume_A3": 8.5, "largest_move_of_the_host_A": 0.68, "guest_Bader_charge_e": -2.18, "segregation_energy_eV": 0.35}}, {"form": "interstitial, 3.1 Å from the plane", "such_places_per_nm2": 12.05, "r²SCAN": {"nearest_site_of_the_clean_cell_A": 1.27, "guest_to_neighbours_A": {"Si": [1.78, 1.85, 1.91], "Ni": [1.84, 1.87]}, "guest_Voronoi_volume_A3": 8.2, "largest_move_of_the_host_A": 0.62, "guest_Bader_charge_e": -2.22, "segregation_energy_eV": 0.38}}, {"form": "interstitial, on the plane", "such_places_per_nm2": 12.05, "r²SCAN": {"nearest_site_of_the_clean_cell_A": 1.2, "guest_to_neighbours_A": {"Si": [1.71, 1.77], "Ni": [1.82, 1.97]}, "guest_Voronoi_volume_A3": 9.2, "largest_move_of_the_host_A": 0.58, "guest_Bader_charge_e": -1.96, "segregation_energy_eV": 0.4}}, {"form": "interstitial, 3.7 Å from the plane", "such_places_per_nm2": 12.05, "r²SCAN": {"nearest_site_of_the_clean_cell_A": 1.23, "guest_to_neighbours_A": {"Si": [1.78, 1.84, 1.86], "Ni": [1.86, 2.13]}, "guest_Voronoi_volume_A3": 8.4, "largest_move_of_the_host_A": 0.67, "guest_Bader_charge_e": -2.2, "segregation_energy_eV": 0.46}}, {"form": "interstitial, on the plane", "such_places_per_nm2": 12.05, "r²SCAN": {"nearest_site_of_the_clean_cell_A": 1.3, "guest_to_neighbours_A": {"Si": [1.8, 1.81, 2.09], "Ni": [1.83, 1.83]}, "guest_Voronoi_volume_A3": 8.5, "largest_move_of_the_host_A": 0.66, "guest_Bader_charge_e": -2.09, "segregation_energy_eV": 0.57}}, {"form": "interstitial, 2.6 Å from the plane", "such_places_per_nm2": 12.05, "r²SCAN": {"nearest_site_of_the_clean_cell_A": 1.22, "guest_to_neighbours_A": {"Si": [1.79, 1.85, 1.87], "Ni": [1.83, 2.06]}, "guest_Voronoi_volume_A3": 8.2, "largest_move_of_the_host_A": 0.8, "guest_Bader_charge_e": -2.18, "segregation_energy_eV": 0.93}}], "lowest_form": {"segregation_energy_eV": {"r²SCAN": -0.48, "PBEsol": -0.42, "RPBE": -0.42}, "agreement": "The methods agree on the sign. In r²SCAN, PBEsol and RPBE the boundary binds the guest. They span 0.06 eV, or 12% of the largest."}, "cohesion": {"method": "The cell is parted at the weakest cut that was found for the clean boundary (others may be as weak) by 13 Å of vacuum, with a dipole correction, and relaxed. The change in the work of separation is the guest's energy on the faces less that in its lowest form at the boundary (Rice and Wang's measure), so a positive one strengthens it and a negative one embrittles it. This is ideal brittle parting, with no plasticity, and it matters only as far as the guest gathers there. r²SCAN relaxed 9 of the potential's forms on the faces.", "lab_check": "Too few measurements could be compared to pass or fail our changes to cohesion in conducting compounds. r²SCAN had the right sign for 0 of 2 guests that mechanical tests find to strengthen NiAl's boundaries, or for 2 of 2 with the guest left where the cut finds it. No other compound was checked.", "with_the_guest_in_its_lowest_form_on_or_just_under_either_face": {"form": "added, 0.6 Å beyond the outermost plane of a face that ends in Si", "r²SCAN": {"guest_to_neighbours_A": {"Si": [1.72, 1.73], "Ni": [2.08, 2.16]}, "largest_move_of_the_host_A": 0.2, "guest_Bader_charge_e": -1.97, "change_in_work_function_eV": -0.09, "segregation_energy_eV": -1.93}, "change_in_work_of_separation_eV_per_guest": {"r²SCAN": -1.45, "PBEsol": -1.56, "RPBE": -1.48}, "at_this_coverage": {"r²SCAN": {"J_m2": -0.35, "percent_of_the_clean_work": -11.1}}, "agreement": "The methods agree on the sign. In r²SCAN, PBEsol and RPBE it lowers the work of separation of the boundary. They span 0.11 eV, or 7% of the largest."}, "with_the_guest_left_where_that_cut_finds_it": "That cut misses the guest, which stays 1.0 Å under a face."}, "structure": {"about": "The lowest form at the boundary, relaxed in r²SCAN, in Å, from the guest outwards. The boundary is normal to z.", "cell": [[5.111, 6.496, 0.0], [-5.111, 6.496, 0.0], [0.0, 0.0, 28.746]], "atoms": "N 0.00 0.00 0.00; Si 0.06 -1.47 1.01; Si 0.01 1.55 0.91; Si 0.00 -0.08 -1.81; Ni 1.88 0.29 -0.22; Ni -2.30 -1.60 0.99; Si -2.26 1.77 -0.92; Si 2.56 0.00 1.93; Ni -0.86 -3.12 -0.24; Si 2.66 -1.65 -1.00; Si -2.55 -1.76 -1.14; Si -2.61 0.21 2.04; Ni 1.67 2.86 0.19; Ni -0.94 1.36 2.93; Ni 1.67 1.20 -2.73; Ni -0.92 -2.00 -2.69; Ni -0.91 1.79 -2.86; Ni -0.90 3.39 -0.21; Ni -1.00 -1.30 3.11; Ni -3.56 0.16 -0.17; Ni 1.60 -3.18 0.38; Ni 1.55 -1.92 2.74; Ni 1.59 -1.43 -3.02; Si 0.76 3.14 -1.91; Ni 1.58 1.87 2.88; Si 3.37 1.56 -1.05; Si 0.75 -3.31 -1.84; Si 0.71 -0.01 3.84; Ni 4.20 -0.30 0.20; Si -1.82 -0.12 -3.80; Si -1.83 3.27 1.96; Si -1.83 -3.41 2.06; Ni -3.45 1.20 -2.74; Si 0.53 4.75 1.04; Ni -3.53 -1.46 -3.14; Si 0.14 -4.86 0.97; Si 3.28 -0.15 -3.81; Si 0.68 1.51 -4.76; Ni -3.52 1.99 3.03; Si -0.08 3.23 3.91; Si -0.06 -3.23 3.93; Si -0.01 -1.75 -4.78; Ni -0.95 4.43 -2.73; Si -2.57 3.10 -3.79; Si -1.91 1.70 4.92; Si 2.58 3.08 -3.83; Ni 1.57 4.49 3.04; Si 2.56 -1.59 4.79; Ni -0.84 -4.70 -3.10; Ni -0.88 -0.24 5.64; Si -2.55 -1.53 4.97; Ni 1.66 -0.43 -5.54; Si -4.36 -0.01 3.91; Ni -0.89 0.15 -5.89; Ni -0.95 5.16 2.95; Si 3.15 1.70 4.89; Ni -0.92 -5.25 2.96; Ni 1.63 0.30 5.97; Ni -0.97 2.81 -5.54; Ni -3.43 -0.45 -5.58; Ni 1.54 3.04 5.63; Si 0.02 6.37 -1.92; Ni -0.96 -3.70 -5.57; Si -0.02 4.75 -4.82; Ni -0.99 -2.93 6.02; Ni 1.54 -3.50 5.65; Ni 1.60 -3.10 -5.88; Si -0.01 1.64 6.77; Ni -3.47 0.34 6.03; Si 0.73 -5.00 -4.82; Ni 1.59 3.39 -5.89; Ni 4.19 -0.23 5.59; Si 0.69 -1.62 6.77; Ni -1.01 3.59 6.01; Si -1.83 -1.81 -6.68; Ni 4.22 0.15 -5.89; Si 2.53 1.44 -6.68; Si -2.57 1.45 -6.69; Si 3.26 -1.79 -6.69; Si 0.69 -0.19 -7.62; Si -1.86 -0.01 7.73; Si 0.00 3.06 -7.63; Si -0.04 -4.87 6.78; Si 3.24 -0.01 7.70; Si 0.01 -3.44 -7.64; Si 0.65 4.91 6.79; Ni -0.97 1.13 -8.40; Si 2.51 3.25 7.73; Ni 1.57 1.29 8.51; Si 2.51 -3.26 7.74; Ni -0.91 -1.96 8.52; Ni 1.66 -2.12 -8.40; Si -4.42 -0.19 -7.64; Ni -0.87 -1.57 -8.79; Ni 1.56 1.68 -8.78; Ni -0.98 1.87 8.85; Ni 1.65 -1.37 8.85; Ni -3.54 1.28 8.52; Ni 4.14 1.13 -8.40; Ni 1.66 4.38 -8.40; Ni -3.47 -1.37 8.87; Ni -3.55 1.68 -8.79; Si -0.03 -0.07 9.63; Ni -0.92 4.54 8.52; Si -2.50 -0.24 -9.51; Si 2.61 -0.24 -9.51; Ni -1.00 -4.62 8.85; Ni -0.87 4.93 -8.79; Si -1.92 3.01 -9.51; Si 0.69 3.17 9.63; Si 0.69 -3.32 9.63; Si -1.92 -3.48 -9.51; Si -0.06 1.48 -10.51; Si 0.74 -1.77 -10.51; Si -1.86 -1.71 10.60; Si 2.52 1.54 10.59; Si -2.58 1.54 10.59; Si 3.25 -1.71 10.60; Ni 1.57 -0.41 11.37; Ni -0.93 -0.44 -11.47; Si 0.74 4.73 -10.51; Si -0.04 6.42 9.63; Ni 1.62 0.20 -11.47; Si -0.06 -5.01 -10.51; Ni -0.90 2.84 11.36; Ni -0.98 0.17 11.71; Ni -0.93 -3.04 -11.47; Ni -3.54 -0.41 11.36; Ni 1.62 2.81 -11.47; Ni -0.91 -3.66 11.37; Ni -3.49 0.20 -11.47; Ni -0.93 3.45 -11.47; Ni 1.62 -3.69 -11.47; Ni 4.18 -0.44 -11.47; Ni 1.65 -3.08 11.71; Ni 1.65 3.42 11.70; Ni 4.13 0.17 11.71; Si 0.71 1.47 12.50; Si -0.03 -1.78 12.50; Si -1.81 1.48 -12.42; Si 2.50 -1.77 -12.42; Si -2.61 -1.77 -12.42; Si 3.30 1.48 -12.42; Si -0.03 4.72 12.50; Si 0.63 -0.24 -13.43; Si 0.70 -5.02 12.50; Si 2.55 -0.18 13.45; Si -2.56 -0.18 13.45; Si 0.05 3.01 -13.43; Si 0.05 -3.48 -13.43; Si -1.87 3.07 13.45; Si -1.87 -3.43 13.45; Si -4.48 -0.24 -13.43; Ni -1.00 -1.56 -14.14; Ni -0.90 1.14 14.22; Ni 1.68 1.69 -14.15; Ni 1.58 -2.11 14.21; Ni -3.43 1.68 -14.14; Ni 4.21 1.14 14.22; Ni 1.58 4.38 14.21; Ni -1.00 4.93 -14.15"}, "run_times": ["relaxations with the learned potential PET-MAD, which propose the guest's sites, 4 runs (96 to 160 atoms): 336 to 951 s each on 16 vCPUs (AMD EPYC, Intel Xeon).", "r²SCAN relaxation, 54 runs (96 to 161 atoms): 109 to 1,626 s each on 8 vCPUs (AMD EPYC, AMD EPYC 9755, Intel Xeon).", "r²SCAN single point, with a search for lower electronic states, in the DFT code, 3 runs (96 to 97 atoms): 654 to 1,030 s each on 8 vCPUs (AMD EPYC, Intel Xeon).", "PBEsol stresses of the perfect crystal, for its lattice, in the DFT code (8 atoms): 54 s on 16 vCPUs (AMD EPYC).", "PBEsol single point, with a search for lower electronic states, in the DFT code, 2 runs (96 to 97 atoms): 209 to 303 s each on 8 vCPUs (AMD EPYC).", "RPBE stresses of the perfect crystal, for its lattice, in the DFT code (8 atoms): 49 s on 16 vCPUs (AMD EPYC).", "RPBE single point, with a search for lower electronic states, in the DFT code, 2 runs (96 to 97 atoms): 224 to 293 s each on 8 vCPUs (AMD EPYC).", "r²SCAN single point, with a search for lower electronic states, in the DFT code (160 atoms): 797 s on 16 vCPUs (AMD EPYC).", "r²SCAN single point, with a search for lower electronic states, in the DFT code, 18 runs (161 atoms): 47 to 93 s each on one H100.", "PBEsol single point, with a search for lower electronic states, in the DFT code, 3 runs (161 atoms): 30 to 44 s each on one H100.", "PBEsol single point, with a search for lower electronic states, in the DFT code, 2 runs (160 atoms): 26 to 33 s each on one H200.", "RPBE single point, with a search for lower electronic states, in the DFT code, 3 runs (161 atoms): 32 to 46 s each on one H100.", "RPBE single point, with a search for lower electronic states, in the DFT code, 2 runs (160 atoms): 23 to 45 s each on one H200.", "r²SCAN relaxation (160 atoms): 17 s on one H200.", "r²SCAN relaxation, 16 runs (160 to 161 atoms): 16 to 36 s each on one H100.", "r²SCAN single point, with a search for lower electronic states, in the DFT code (160 atoms): 81 s on one H200."]}